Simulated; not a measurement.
{"formula": "Pd21Ge8", "space_group": "I4_1/a", "property": "electric field gradients and quadrupole couplings", "method": {"name": "r²SCAN", "program": "our DFT code", "known_error": "In our tests on 74 crystals, 83 quadrupole couplings of various elements lay typically 10% from the measured ones, and within 25% four times in five, though small ones can be far off."}, "notes": ["The gradients are for atoms at rest. Vzz is the tensor's principal value of largest size. A coupling is the size of eQVzz/h, for the isotope's tabulated quadrupole moment Q (Stone, IAEA, INDC(NDS)-0833, 2021). A site's number counts its element's sites in the structure's order."], "caution": "Some of these results are doubtful; see the notes after them.", "structure": {"origin_choice": 2, "cell": {"a": 13.143, "c": 10.067}, "sites": [["Pd", "4a", 0, 0.25, 0.125], ["Pd", "16f", 0.0143, 0.03, 0.1359], ["Pd", "16f", 0.0533, 0.3394, 0.7281], ["Pd", "16f", 0.0821, 0.3575, 0.3462], ["Pd", "16f", 0.0911, 0.0032, 0.4274], ["Pd", "16f", 0.2023, 0.4724, 0.1384], ["Ge", "16f", 0.0958, 0.3737, 0.9713], ["Ge", "16f", 0.0968, 0.0468, 0.677]], "relaxed_in": "r²SCAN", "starting_structure": "a calculated one from the Materials Project"}, "values": {"sites": {"Pd1": {"Vzz_1e21_V_per_m2": 0.01}, "Pd2": {"Vzz_1e21_V_per_m2": 2.02, "asymmetry": 0.46, "isotope": "105Pd", "quadrupole_coupling_size_MHz": 32.3, "highest_NQR_line_MHz": 9.34}, "Pd3": {"Vzz_1e21_V_per_m2": -4.11, "asymmetry": 0.27, "isotope": "105Pd", "quadrupole_coupling_size_MHz": 65.6, "highest_NQR_line_MHz": 19.4}, "Pd4": {"Vzz_1e21_V_per_m2": -3.68, "asymmetry": 0.93, "isotope": "105Pd", "quadrupole_coupling_size_MHz": 58.7, "highest_NQR_line_MHz": 15.7}, "Pd5": {"Vzz_1e21_V_per_m2": 3.71, "asymmetry": 0.19, "isotope": "105Pd", "quadrupole_coupling_size_MHz": 59.2, "highest_NQR_line_MHz": 17.6}, "Pd6": {"Vzz_1e21_V_per_m2": -5.23, "asymmetry": 0.69, "isotope": "105Pd", "quadrupole_coupling_size_MHz": 83.4, "highest_NQR_line_MHz": 23.2}, "Ge1": {"Vzz_1e21_V_per_m2": 3.43, "asymmetry": 0.36, "Vzz_axis": "at right angles to c", "isotope": "73Ge", "quadrupole_coupling_size_MHz": 16.3, "highest_NQR_line_MHz": 2.68}, "Ge2": {"Vzz_1e21_V_per_m2": -3.76, "asymmetry": 0.1, "Vzz_axis": "towards a neighbouring Pd", "isotope": "73Ge", "quadrupole_coupling_size_MHz": 17.8, "highest_NQR_line_MHz": 2.97}}}, "ground_state": {"method": "r²SCAN", "program": "our DFT code", "energy_above_hull_meV_per_atom": 0, "magnetic_order": "none"}, "notes_on_the_results": {"notes": ["By Löwdin's projections, Ge1's p orbital along the axis of Vzz holds 0.93 electrons, and the two across it 0.95 each on average; Ge2's p orbital along the axis of Vzz holds 0.94 electrons, and the two across it 0.92 each on average. These counts move charge from anions to cations, so they compare only between sites with like neighbours, and to about 0.03 electron. In our tests an imbalance of under 0.2 electron followed the gradient poorly.", "The gradient at Pd1, Pd2, Pd3, Pd4, Pd5 and Pd6 is what is left of large parts that cancel. In our repeats of gradients over 0.3 × 10²¹ V/m² that passed our other checks, our DFT code's and VASP's sizes differed by over a quarter at 3 of 36 sites of Pd and 12 of 55 of Pt.", "At Pd1, Pd2, Pd3, Pd4, Pd5 and Pd6, a coarser mesh of k-points may change the gradient by up to a quarter, or by 0.04 × 10²¹ V/m² where it is small.", "At Pd1 the asymmetry comes out as 0.00, and 105Pd's coupling and highest NQR line as 0.239 and 0.072 MHz. Only Vzz is given as a value, and it shows only that the gradient is near zero, since in a metal so small a one may be mostly the k-mesh's noise.", "Where the asymmetry is near 1, Vzz's sign and axis say little."]}, "run_times": {"this_property": ["Our DFT code, r²SCAN single point with electric field gradients, 2 runs (58 atoms): 59 s (4×4×4 k-mesh) and 92 s (5×5×5 k-mesh) on 16 vCPUs (AMD EPYC).", "Our DFT code, r²SCAN single point (58 atoms, 108 k-points): 2.3 min on 16 vCPUs (AMD EPYC).", "Together these used 77 vCPU-minutes."]}}